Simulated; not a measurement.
{"formula": "Tl(H2)(SeH)", "space_group": "P2_1/c", "property": "band gap", "method": {"name": "HSE06, without phonons or spin–orbit coupling, but for the values that name the coupling", "program": "dft", "known_error": "In our tests on 56 compounds of Tl, Pb or Bi, HSE06 without spin–orbit coupling missed the measured gap by 0.5 eV on average, and was usually too wide."}, "notes": ["HSE06's band edges were sought on its k-mesh, at points where the ground state's bands lie at or near their edges, and where its own levels pointed to a narrower gap. So a place that symmetry doesn't fix is usually taken from those bands, and is only rough.", "The change that spin–orbit coupling makes to the gap is from HSE06 made self-consistent with it.", "In our tests on 16 gaps under 4 eV, HSE06 with the coupling was 0.2 eV narrower than measured on average, and it can be 1 eV narrower in an ionic crystal.", "Coordinates of k are in the reciprocal axes of the conventional cell."], "caution": "The crystal's structure or ground state is in some doubt; see the notes after the results.", "values": {"band_gap_eV": 2.83, "gap_type": "indirect", "valence_top_at": "near k = (0.42, 0, −0.22)", "conduction_bottom_at": "near k = (0.2, 0.15, 0.04)", "least_direct_gap_eV": 2.96, "least_direct_gap_at": "near k = (0.46, 0.17, 0)", "band_gap_with_spin_orbit_eV": 2.57, "least_direct_gap_with_spin_orbit_eV": 2.69}, "structure": {"cell": {"a": 6.29, "b": 7.939, "c": 7.269, "beta": 91.31}, "sites": [["Tl", "4e", 0.2579, 0.1817, 0.0081], ["H", "4e", -0.1398, 0.0402, 0.3505], ["H", "4e", -0.0302, 0.4829, 0.8208], ["H", "4e", 0.2759, 0.7793, 0.1913], ["Se", "4e", 0.5894, 0.0942, 0.7155]], "relaxed_in": "r²SCAN+rVV10", "starting_structure": "a calculated one from the Alexandria database"}, "ground_state": {"method": "r²SCAN+rVV10", "program": "dft", "energy_above_hull_meV_per_atom": 37, "band_gap_eV": 2.5, "band_gap_with_spin_orbit_eV": 2.23, "magnetic_order": "none"}, "notes_on_the_results": {"notes": ["The remaining notes are on the crystal's structure and ground state.", "The crystal's relaxation moved far from the starting structure."]}, "run_times": {"this_property": ["HSE06 single point with band energies, 2 runs (20 atoms): 22 s (16 k-points, bands at 5 k-points) and 53 s (36 k-points, bands at 10 k-points) on 16 vCPUs (Intel Xeon).", "HSE06+SOC single point with band energies (20 atoms, 16 k-points, bands at 5 k-points): 2.0 min on 32 vCPUs (Intel Xeon).", "Together these used 86 vCPU-minutes."]}}